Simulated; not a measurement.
{"material": "amorphous Ba₀.₉Ti₀.₁O₁.₁ on GaN", "family": "amorphous insulators on GaN and silicon carbide", "design": {"channel": "GaN", "host": "Ba", "guest": "Ti", "share": 0.1, "nitrogen": 0}, "what": "one periodic stack of amorphous Ba₀.₉Ti₀.₁O₁.₁ and GaN(0001), with two interfaces", "formula": "Ba41Ga120Ti5H18N120O60", "method": "Quenched from the melt with the learned potential PET-MAD, and partly relaxed in r²SCAN with the channel's inner planes held. The barriers use this stack's line-up, HSE06 edges for the channel, and dielectric-dependent PBE0 edges for the vibrating glass. The channel is two mirrored halves, whose backs are capped with hydrogen and face each other across a gap.", "check_against_measurements": {"summary": "Barriers for holes were compared with 18 photoemission values from three groups, mostly of simple oxides on GaN. A change of insulator within one group's values was 0.63 eV off, against 1.03 eV for predicting no change, but among the metal oxides alone it was hardly better than predicting no change. Barriers for electrons failed the same check (1.6 eV off, no better than no change), and oxynitrides, the interface's own dipole and the other properties are unchecked.", "properties": {"barrier for holes": {"bar": "missed, with an error in a change of 0.63 eV, where 0.5 was allowed and predicting no change gives 1.03", "least_change_taken_as_resolved": "0.65 eV"}}, "failed": {"barrier for electrons": "an error in a change of 1.63 eV, against a bar of 0.50 and 1.60 for predicting no change"}}, "known_limit": "Against 12 measured cases on GaN and SiC, ten of this method's conduction edges were within about 0.8 eV, as often high as low. MgO's was about 3 eV too low, and that of an oxide of Al and Ti 1.5 eV too high. So a change in the barrier for electrons between insulators was no better than predicting none.", "caveats": ["By our own rule, a cell is partly crystallised if its cations' strongest Bragg peak is over half a perfect crystal's. Glassy ones have 0.15 to 0.4 of it, and some lie between.", "The hybrid's gaps of these glasses can miss those of real films by about 2 eV either way. Silica's is 9.9 eV against a measured 8.9 (Afanas'ev and Stesmans, 2000), and MgO's barriers on GaN are 2.3 eV for holes and 0.1 for electrons, against a measured 1.2 and 2.8 (Supardan and colleagues, 2019)."], "quench_ps": 13.8, "partly_crystallised": false, "strongest_bragg_peak_of_the_cations": 0.252, "barriers_ev": {"electrons": 1.6, "holes": -0.588}, "r2scan_gap_at_one_k_point_ev": 0.869, "largest_force_left_ev_angstrom": 0.245, "structure_from_learned_potential": {"lattice_angstrom": [[9.567, 5.524, 0.0], [-9.567, 5.524, 0.0], [0.0, 0.0, 53.015]], "sites_fractional": [["Ga", 0.0096, 0.4984, 0.5315], ["Ga", 0.165, 0.8357, 0.5328], ["Ga", 0.998, 0.0085, 0.5317], ["Ga", 0.1639, 0.3323, 0.5191], ["Ga", 0.3303, 0.6673, 0.5201], ["Ga", 0.3364, 0.1698, 0.5299], ["Ga", 0.4994, 0.503, 0.5321], ["Ga", 0.662, 0.8283, 0.531], ["Ga", 0.497, 0.001, 0.5291], ["Ga", 0.6722, 0.3408, 0.5301], ["Ga", 0.8375, 0.6731, 0.5339], ["Ga", 0.8301, 0.1623, 0.5215], ["N", 0.1636, 0.6686, 0.5167], ["N", 0.3308, 0.0005, 0.5176], ["N", 0.17, 0.1676, 0.5166], ["N", 0.3326, 0.5005, 0.5154], ["N", 0.499, 0.8356, 0.5167], ["N", 0.5029, 0.3383, 0.518], ["N", 0.6671, 0.6653, 0.5185], ["N", 0.8276, 0.9945, 0.5166], ["N", 0.6654, 0.1685, 0.517], ["N", 0.8425, 0.505, 0.5195], ["N", 0.0007, 0.841, 0.5193], ["N", 0.9955, 0.3301, 0.5149], ["Ga", 0.163, 0.6676, 0.4796], ["Ga", 0.3317, 0.999, 0.4808], ["Ga", 0.167, 0.1622, 0.4793], ["Ga", 0.3368, 0.5008, 0.478], ["Ga", 0.5035, 0.8367, 0.4794], ["Ga", 0.5003, 0.3342, 0.481], ["Ga", 0.6678, 0.6661, 0.4816], ["Ga", 0.8332, 0.9966, 0.4796], ["Ga", 0.6642, 0.1674, 0.4794], ["Ga", 0.8344, 0.5019, 0.4817], ["Ga", 0.9994, 0.8333, 0.482], ["Ga", 0.9982, 0.3349, 0.4778], ["N", 0.0, 0.5, 0.4682], ["N", 0.1667, 0.8333, 0.4682], ["N", 0.0, 0.0, 0.4682], ["N", 0.1667, 0.3333, 0.4682], ["N", 0.3333, 0.6667, 0.4682], ["N", 0.3333, 0.1667, 0.4682], ["N", 0.5, 0.5, 0.4682], ["N", 0.6667, 0.8333, 0.4682], ["N", 0.5, 0.0, 0.4682], ["N", 0.6667, 0.3333, 0.4682], ["N", 0.8333, 0.6667, 0.4682], ["N", 0.8333, 0.1667, 0.4682], ["Ga", 0.0, 0.5, 0.4313], ["Ga", 0.1667, 0.8333, 0.4313], ["Ga", 0.0, 0.0, 0.4313], ["Ga", 0.1667, 0.3333, 0.4313], ["Ga", 0.3333, 0.6667, 0.4313], ["Ga", 0.3333, 0.1667, 0.4313], ["Ga", 0.5, 0.5, 0.4313], ["Ga", 0.6667, 0.8333, 0.4313], ["Ga", 0.5, 0.0, 0.4313], ["Ga", 0.6667, 0.3333, 0.4313], ["Ga", 0.8333, 0.6667, 0.4313], ["Ga", 0.8333, 0.1667, 0.4313], ["N", 0.1667, 0.6667, 0.4192], ["N", 0.3333, 1.0, 0.4192], ["N", 0.1667, 0.1667, 0.4192], ["N", 0.3333, 0.5, 0.4192], ["N", 0.5, 0.8333, 0.4192], ["N", 0.5, 0.3333, 0.4192], ["N", 0.6667, 0.6667, 0.4192], ["N", 0.8333, 1.0, 0.4192], ["N", 0.6667, 0.1667, 0.4192], ["N", 0.8333, 0.5, 0.4192], ["N", 0.0, 0.8333, 0.4192], ["N", 1.0, 0.3333, 0.4192], ["Ga", 0.1667, 0.6667, 0.3823], ["Ga", 0.3333, 1.0, 0.3823], ["Ga", 0.1667, 0.1667, 0.3823], ["Ga", 0.3333, 0.5, 0.3823], ["Ga", 0.5, 0.8333, 0.3823], ["Ga", 0.5, 0.3333, 0.3823], ["Ga", 0.6667, 0.6667, 0.3823], ["Ga", 0.8333, 1.0, 0.3823], ["Ga", 0.6667, 0.1667, 0.3823], ["Ga", 0.8333, 0.5, 0.3823], ["Ga", 0.0, 0.8333, 0.3823], ["Ga", 1.0, 0.3333, 0.3823], ["N", 0.0, 0.5, 0.3702], ["N", 0.1667, 0.8333, 0.3702], ["N", 0.0, 0.0, 0.3702], ["N", 0.1667, 0.3333, 0.3702], ["N", 0.3333, 0.6667, 0.3702], ["N", 0.3333, 0.1667, 0.3702], ["N", 0.5, 0.5, 0.3702], ["N", 0.6667, 0.8333, 0.3702], ["N", 0.5, 0.0, 0.3702], ["N", 0.6667, 0.3333, 0.3702], ["N", 0.8333, 0.6667, 0.3702], ["N", 0.8333, 0.1667, 0.3702], ["Ga", 0.0, 0.5, 0.3333], ["Ga", 0.1667, 0.8333, 0.3333], ["Ga", 0.0, 0.0, 0.3333], ["Ga", 0.1667, 0.3333, 0.3333], ["Ga", 0.3333, 0.6667, 0.3333], ["Ga", 0.3333, 0.1667, 0.3333], ["Ga", 0.5, 0.5, 0.3333], ["Ga", 0.6667, 0.8333, 0.3333], ["Ga", 0.5, 0.0, 0.3333], ["Ga", 0.6667, 0.3333, 0.3333], ["Ga", 0.8333, 0.6667, 0.3333], ["Ga", 0.8333, 0.1667, 0.3333], ["N", 0.1667, 0.6667, 0.3212], ["N", 0.3333, 1.0, 0.3212], ["N", 0.1667, 0.1667, 0.3212], ["N", 0.3333, 0.5, 0.3212], ["N", 0.5, 0.8333, 0.3212], ["N", 0.5, 0.3333, 0.3212], ["N", 0.6667, 0.6667, 0.3212], ["N", 0.8333, 1.0, 0.3212], ["N", 0.6667, 0.1667, 0.3212], ["N", 0.8333, 0.5, 0.3212], ["N", 0.0, 0.8333, 0.3212], ["N", 1.0, 0.3333, 0.3212], ["H", 0.3333, 1.0, 0.302], ["H", 0.1667, 0.1667, 0.302], ["H", 0.3333, 0.5, 0.302], ["H", 0.5, 0.8333, 0.302], ["H", 0.6667, 0.6667, 0.302], ["H", 0.6667, 0.1667, 0.302], ["H", 0.8333, 0.5, 0.302], ["H", 0.0, 0.8333, 0.302], ["H", 1.0, 0.3333, 0.302], ["Ga", 0.9996, 0.4947, 0.9983], ["Ga", 0.1659, 0.8289, 0.9987], ["Ga", 0.0029, 0.0067, 0.997], ["Ga", 0.1835, 0.3409, 0.9982], ["Ga", 0.3405, 0.6727, 0.0017], ["Ga", 0.3282, 0.1604, 0.0093], ["Ga", 0.5138, 0.4921, 0.0007], ["Ga", 0.67, 0.8356, 0.9963], ["Ga", 0.5085, 0.0219, 0.001], ["Ga", 0.6412, 0.3167, 0.9955], ["Ga", 0.8315, 0.6605, 0.0088], ["Ga", 0.8363, 0.1695, 0.9985], ["N", 0.1652, 0.6639, 0.0118], ["N", 0.3275, 0.9916, 0.0129], ["N", 0.1639, 0.1665, 0.0127], ["N", 0.3489, 0.5072, 0.0117], ["N", 0.5071, 0.8462, 0.0105], ["N", 0.4951, 0.3239, 0.0151], ["N", 0.668, 0.6689, 0.0128], ["N", 0.8355, 0.9998, 0.0106], ["N", 0.6787, 0.1771, 0.0134], ["N", 0.8267, 0.4888, 0.0098], ["N", 0.0009, 0.8336, 0.0108], ["N", 0.0105, 0.3351, 0.0105], ["Ga", 0.1659, 0.6657, 0.0487], ["Ga", 0.3331, 0.9962, 0.0502], ["Ga", 0.1633, 0.167, 0.0498], ["Ga", 0.3348, 0.5002, 0.0487], ["Ga", 0.5024, 0.8359, 0.0482], ["Ga", 0.5024, 0.3345, 0.0509], ["Ga", 0.6642, 0.668, 0.0498], ["Ga", 0.8329, 1.0, 0.0476], ["Ga", 0.6692, 0.1685, 0.0491], ["Ga", 0.8323, 0.4941, 0.0488], ["Ga", 0.003, 0.8369, 0.0491], ["Ga", 0.001, 0.3328, 0.0479], ["N", 0.0, 0.5, 0.0611], ["N", 0.1667, 0.8333, 0.0611], ["N", 0.0, 0.0, 0.0611], ["N", 0.1667, 0.3333, 0.0611], ["N", 0.3333, 0.6667, 0.0611], ["N", 0.3333, 0.1667, 0.0611], ["N", 0.5, 0.5, 0.0611], ["N", 0.6667, 0.8333, 0.0611], ["N", 0.5, 0.0, 0.0611], ["N", 0.6667, 0.3333, 0.0611], ["N", 0.8333, 0.6667, 0.0611], ["N", 0.8333, 0.1667, 0.0611], ["Ga", 0.0, 0.5, 0.098], ["Ga", 0.1667, 0.8333, 0.098], ["Ga", 0.0, 0.0, 0.098], ["Ga", 0.1667, 0.3333, 0.098], ["Ga", 0.3333, 0.6667, 0.098], ["Ga", 0.3333, 0.1667, 0.098], ["Ga", 0.5, 0.5, 0.098], ["Ga", 0.6667, 0.8333, 0.098], ["Ga", 0.5, 0.0, 0.098], ["Ga", 0.6667, 0.3333, 0.098], ["Ga", 0.8333, 0.6667, 0.098], ["Ga", 0.8333, 0.1667, 0.098], ["N", 0.1667, 0.6667, 0.1101], ["N", 0.3333, 1.0, 0.1101], ["N", 0.1667, 0.1667, 0.1101], ["N", 0.3333, 0.5, 0.1101], ["N", 0.5, 0.8333, 0.1101], ["N", 0.5, 0.3333, 0.1101], ["N", 0.6667, 0.6667, 0.1101], ["N", 0.8333, 1.0, 0.1101], ["N", 0.6667, 0.1667, 0.1101], ["N", 0.8333, 0.5, 0.1101], ["N", 0.0, 0.8333, 0.1101], ["N", 1.0, 0.3333, 0.1101], ["Ga", 0.1667, 0.6667, 0.147], ["Ga", 0.3333, 1.0, 0.147], ["Ga", 0.1667, 0.1667, 0.147], ["Ga", 0.3333, 0.5, 0.147], ["Ga", 0.5, 0.8333, 0.147], ["Ga", 0.5, 0.3333, 0.147], ["Ga", 0.6667, 0.6667, 0.147], ["Ga", 0.8333, 1.0, 0.147], ["Ga", 0.6667, 0.1667, 0.147], ["Ga", 0.8333, 0.5, 0.147], ["Ga", 0.0, 0.8333, 0.147], ["Ga", 1.0, 0.3333, 0.147], ["N", 0.0, 0.5, 0.159], ["N", 0.1667, 0.8333, 0.159], ["N", 0.0, 0.0, 0.159], ["N", 0.1667, 0.3333, 0.159], ["N", 0.3333, 0.6667, 0.159], ["N", 0.3333, 0.1667, 0.159], ["N", 0.5, 0.5, 0.159], ["N", 0.6667, 0.8333, 0.159], ["N", 0.5, 0.0, 0.159], ["N", 0.6667, 0.3333, 0.159], ["N", 0.8333, 0.6667, 0.159], ["N", 0.8333, 0.1667, 0.159], ["Ga", 0.0, 0.5, 0.196], ["Ga", 0.1667, 0.8333, 0.196], ["Ga", 0.0, 0.0, 0.196], ["Ga", 0.1667, 0.3333, 0.196], ["Ga", 0.3333, 0.6667, 0.196], ["Ga", 0.3333, 0.1667, 0.196], ["Ga", 0.5, 0.5, 0.196], ["Ga", 0.6667, 0.8333, 0.196], ["Ga", 0.5, 0.0, 0.196], ["Ga", 0.6667, 0.3333, 0.196], ["Ga", 0.8333, 0.6667, 0.196], ["Ga", 0.8333, 0.1667, 0.196], ["N", 0.1667, 0.6667, 0.208], ["N", 0.3333, 1.0, 0.208], ["N", 0.1667, 0.1667, 0.208], ["N", 0.3333, 0.5, 0.208], ["N", 0.5, 0.8333, 0.208], ["N", 0.5, 0.3333, 0.208], ["N", 0.6667, 0.6667, 0.208], ["N", 0.8333, 1.0, 0.208], ["N", 0.6667, 0.1667, 0.208], ["N", 0.8333, 0.5, 0.208], ["N", 0.0, 0.8333, 0.208], ["N", 1.0, 0.3333, 0.208], ["H", 0.3333, 1.0, 0.2273], ["H", 0.1667, 0.1667, 0.2273], ["H", 0.3333, 0.5, 0.2273], ["H", 0.5, 0.8333, 0.2273], ["H", 0.6667, 0.6667, 0.2273], ["H", 0.6667, 0.1667, 0.2273], ["H", 0.8333, 0.5, 0.2273], ["H", 0.0, 0.8333, 0.2273], ["H", 1.0, 0.3333, 0.2273], ["Ba", 0.6043, 0.8996, 0.7508], ["Ba", 0.2891, 0.5769, 0.6498], ["O", 0.901, 0.1986, 0.8265], ["O", 0.9356, 0.3449, 0.6696], ["O", 0.0881, 0.0703, 0.7347], ["Ba", 0.024, 0.173, 0.6457], ["O", 0.7457, 0.3718, 0.8636], ["O", 0.0135, 0.5129, 0.9629], ["O", 0.8189, 0.163, 0.9045], ["Ba", 0.3364, 0.9219, 0.6369], ["O", 0.2094, 0.1658, 0.8089], ["O", 0.6087, 0.968, 0.7964], ["O", 0.3979, 0.9525, 0.7291], ["Ba", 0.7903, 0.3915, 0.9132], ["Ba", 0.3475, 0.7416, 0.5825], ["O", 0.1677, 0.8118, 0.5662], ["O", 0.6127, 0.3834, 0.6784], ["O", 0.6678, 0.4273, 0.8124], ["O", 0.1744, 0.4286, 0.7333], ["Ba", 0.4486, 0.5571, 0.9446], ["O", 0.5267, 0.1866, 0.9125], ["O", 0.8079, 0.6935, 0.6795], ["O", 0.4514, 0.5061, 0.5644], ["Ba", 0.083, 0.2955, 0.7726], ["O", 0.9609, 0.651, 0.7297], ["O", 0.2134, 0.6519, 0.9193], ["O", 0.6446, 0.8483, 0.8531], ["O", 0.8406, 0.6804, 0.5681], ["Ba", 0.7298, 0.0314, 0.5917], ["Ba", 0.6228, 0.0272, 0.9373], ["Ba", 0.2551, 0.0549, 0.7618], ["Ba", 0.1727, 0.6461, 0.7524], ["O", 0.2405, 0.3474, 0.9657], ["Ba", 0.1547, 0.9015, 0.8261], ["Ba", 0.9662, 0.2262, 0.7109], ["Ba", 0.4147, 0.4146, 0.8051], ["O", 0.553, 0.5848, 0.6486], ["O", 0.5005, 0.018, 0.564], ["Ba", 0.6868, 0.857, 0.6611], ["O", 0.7554, 0.7973, 0.7689], ["Ba", 0.602, 0.235, 0.7207], ["O", 0.6644, 0.3184, 0.5648], ["Ba", 0.8729, 0.8284, 0.7253], ["Ti", 0.1778, 0.6636, 0.9515], ["O", 0.089, 0.9795, 0.8701], ["Ba", 0.7241, 0.2341, 0.7901], ["O", 0.7716, 0.515, 0.6343], ["Ba", 0.1011, 0.2012, 0.8503], ["O", 0.7583, 0.1553, 0.7446], ["Ba", 0.8826, 0.7585, 0.951], ["Ba", 0.9877, 0.597, 0.6851], ["O", 0.0004, 0.075, 0.5631], ["O", 0.2476, 0.7916, 0.6812], ["O", 0.0644, 0.4675, 0.5621], ["O", 0.962, 0.443, 0.7826], ["Ba", 0.0769, 0.5035, 0.8245], ["Ba", 0.6416, 0.6591, 0.5968], ["Ba", 0.1552, 0.0306, 0.6887], ["Ba", 0.3604, 0.1917, 0.9453], ["O", 0.9165, 0.0129, 0.6847], ["O", 0.2512, 0.7589, 0.8492], ["Ba", 0.8031, 0.9316, 0.8094], ["Ba", 0.7038, 0.2537, 0.6511], ["O", 0.3317, 0.6787, 0.9669], ["O", 0.4608, 0.2958, 0.7478], ["Ba", 0.9529, 0.5564, 0.5946], ["O", 0.6649, 0.803, 0.9624], ["O", 0.5274, 0.0343, 0.6786], ["O", 0.3654, 0.3796, 0.9079], ["Ba", 0.0477, 0.9303, 0.5951], ["O", 0.5248, 0.146, 0.9738], ["O", 0.1187, 0.796, 0.7847], ["O", 0.178, 0.6735, 0.62], ["O", 0.1883, 0.0486, 0.6368], ["Ti", 0.5022, 0.1737, 0.5777], ["O", 0.5848, 0.4505, 0.9711], ["Ba", 0.4112, 0.5974, 0.8775], ["O", 0.2486, 0.2815, 0.6795], ["Ba", 0.2007, 0.333, 0.5774], ["O", 0.5164, 0.8461, 0.6195], ["Ba", 0.3849, 0.4331, 0.7164], ["O", 0.3452, 0.1749, 0.5653], ["O", 0.4888, 0.7729, 0.7026], ["Ba", 0.3886, 0.2944, 0.6397], ["Ti", 0.4127, 0.8837, 0.6985], ["O", 0.8466, 0.9478, 0.6195], ["O", 0.2845, 0.4508, 0.8451], ["O", 0.2803, 0.5417, 0.7912], ["Ba", 0.4411, 0.2692, 0.8773], ["Ba", 0.8233, 0.7965, 0.8757], ["O", 0.635, 0.8314, 0.5642], ["Ba", 0.8644, 0.622, 0.7774], ["O", 0.8965, 0.6712, 0.8399], ["Ba", 0.1381, 0.7862, 0.8883], ["O", 0.2344, 0.3807, 0.6208], ["Ti", 0.6869, 0.5492, 0.6607], ["O", 0.888, 0.6687, 0.9098], ["O", 0.6036, 0.529, 0.859], ["O", 0.0304, 0.0157, 0.963], ["Ba", 0.0237, 0.2138, 0.9365], ["O", 0.8246, 0.1722, 0.9644], ["Ba", 0.7097, 0.1123, 0.8616], ["Ba", 0.4299, 0.7603, 0.8201], ["Ti", 0.7342, 0.5005, 0.8433], ["O", 0.1655, 0.8183, 0.963], ["O", 0.5174, 0.1684, 0.6107]]}, "structure_after_r2scan": {"lattice_angstrom": [[9.567, 5.524, 0.0], [-9.567, 5.524, 0.0], [0.0, 0.0, 53.015]], "sites_fractional": [["Ga", 0.0088, 0.4979, 0.5313], ["Ga", 0.1611, 0.8342, 0.5328], ["Ga", 0.9956, 0.0056, 0.532], ["Ga", 0.1622, 0.3333, 0.522], ["Ga", 0.3296, 0.6663, 0.5212], ["Ga", 0.334, 0.1679, 0.5301], ["Ga", 0.4965, 0.5001, 0.532], ["Ga", 0.66, 0.8255, 0.5314], ["Ga", 0.4941, 0.9987, 0.529], ["Ga", 0.6697, 0.3376, 0.5306], ["Ga", 0.833, 0.6702, 0.534], ["Ga", 0.8295, 0.1607, 0.5229], ["N", 0.1633, 0.6684, 0.5165], ["N", 0.3284, 0.9993, 0.5174], ["N", 0.1681, 0.168, 0.517], ["N", 0.3307, 0.4995, 0.5154], ["N", 0.498, 0.8346, 0.5166], ["N", 0.5016, 0.3358, 0.518], ["N", 0.6639, 0.6626, 0.5182], ["N", 0.8256, 0.9927, 0.5168], ["N", 0.6643, 0.1665, 0.5172], ["N", 0.8401, 0.5026, 0.5196], ["N", 0.9969, 0.8383, 0.5191], ["N", 0.9937, 0.3283, 0.515], ["Ga", 0.1636, 0.6678, 0.4799], ["Ga", 0.3312, 0.999, 0.481], ["Ga", 0.1669, 0.1637, 0.48], ["Ga", 0.3356, 0.5, 0.4786], ["Ga", 0.5029, 0.8361, 0.4797], ["Ga", 0.5003, 0.334, 0.4812], ["Ga", 0.6673, 0.6658, 0.4817], ["Ga", 0.8328, 0.9966, 0.4801], ["Ga", 0.6646, 0.1673, 0.4799], ["Ga", 0.8342, 0.5016, 0.4821], ["Ga", 0.9989, 0.8332, 0.4821], ["Ga", 0.9987, 0.3343, 0.4784], ["N", 0.0, 0.5, 0.4682], ["N", 0.1667, 0.8333, 0.4682], ["N", 0.0, 0.0, 0.4682], ["N", 0.1667, 0.3333, 0.4682], ["N", 0.3333, 0.6667, 0.4682], ["N", 0.3333, 0.1667, 0.4682], ["N", 0.5, 0.5, 0.4682], ["N", 0.6667, 0.8333, 0.4682], ["N", 0.5, 0.0, 0.4682], ["N", 0.6667, 0.3333, 0.4682], ["N", 0.8333, 0.6667, 0.4682], ["N", 0.8333, 0.1667, 0.4682], ["Ga", 0.0, 0.5, 0.4313], ["Ga", 0.1667, 0.8333, 0.4313], ["Ga", 0.0, 0.0, 0.4313], ["Ga", 0.1667, 0.3333, 0.4313], ["Ga", 0.3333, 0.6667, 0.4313], ["Ga", 0.3333, 0.1667, 0.4313], ["Ga", 0.5, 0.5, 0.4313], ["Ga", 0.6667, 0.8333, 0.4313], ["Ga", 0.5, 0.0, 0.4313], ["Ga", 0.6667, 0.3333, 0.4313], ["Ga", 0.8333, 0.6667, 0.4313], ["Ga", 0.8333, 0.1667, 0.4313], ["N", 0.1667, 0.6667, 0.4192], ["N", 0.3333, 1.0, 0.4192], ["N", 0.1667, 0.1667, 0.4192], ["N", 0.3333, 0.5, 0.4192], ["N", 0.5, 0.8333, 0.4192], ["N", 0.5, 0.3333, 0.4192], ["N", 0.6667, 0.6667, 0.4192], ["N", 0.8333, 1.0, 0.4192], ["N", 0.6667, 0.1667, 0.4192], ["N", 0.8333, 0.5, 0.4192], ["N", 0.0, 0.8333, 0.4192], ["N", 1.0, 0.3333, 0.4192], ["Ga", 0.1667, 0.6667, 0.3823], ["Ga", 0.3333, 1.0, 0.3823], ["Ga", 0.1667, 0.1667, 0.3823], ["Ga", 0.3333, 0.5, 0.3823], ["Ga", 0.5, 0.8333, 0.3823], ["Ga", 0.5, 0.3333, 0.3823], ["Ga", 0.6667, 0.6667, 0.3823], ["Ga", 0.8333, 1.0, 0.3823], ["Ga", 0.6667, 0.1667, 0.3823], ["Ga", 0.8333, 0.5, 0.3823], ["Ga", 0.0, 0.8333, 0.3823], ["Ga", 1.0, 0.3333, 0.3823], ["N", 0.0, 0.5, 0.3702], ["N", 0.1667, 0.8333, 0.3702], ["N", 0.0, 0.0, 0.3702], ["N", 0.1667, 0.3333, 0.3702], ["N", 0.3333, 0.6667, 0.3702], ["N", 0.3333, 0.1667, 0.3702], ["N", 0.5, 0.5, 0.3702], ["N", 0.6667, 0.8333, 0.3702], ["N", 0.5, 0.0, 0.3702], ["N", 0.6667, 0.3333, 0.3702], ["N", 0.8333, 0.6667, 0.3702], ["N", 0.8333, 0.1667, 0.3702], ["Ga", 0.0, 0.5, 0.3333], ["Ga", 0.1667, 0.8333, 0.3333], ["Ga", 0.0, 0.0, 0.3333], ["Ga", 0.1667, 0.3333, 0.3333], ["Ga", 0.3333, 0.6667, 0.3333], ["Ga", 0.3333, 0.1667, 0.3333], ["Ga", 0.5, 0.5, 0.3333], ["Ga", 0.6667, 0.8333, 0.3333], ["Ga", 0.5, 0.0, 0.3333], ["Ga", 0.6667, 0.3333, 0.3333], ["Ga", 0.8333, 0.6667, 0.3333], ["Ga", 0.8333, 0.1667, 0.3333], ["N", 0.1667, 0.6667, 0.3212], ["N", 0.3333, 1.0, 0.3212], ["N", 0.1667, 0.1667, 0.3212], ["N", 0.3333, 0.5, 0.3212], ["N", 0.5, 0.8333, 0.3212], ["N", 0.5, 0.3333, 0.3212], ["N", 0.6667, 0.6667, 0.3212], ["N", 0.8333, 1.0, 0.3212], ["N", 0.6667, 0.1667, 0.3212], ["N", 0.8333, 0.5, 0.3212], ["N", 0.0, 0.8333, 0.3212], ["N", 1.0, 0.3333, 0.3212], ["H", 0.3333, 1.0, 0.302], ["H", 0.1667, 0.1667, 0.302], ["H", 0.3333, 0.5, 0.302], ["H", 0.5, 0.8333, 0.302], ["H", 0.6667, 0.6667, 0.302], ["H", 0.6667, 0.1667, 0.302], ["H", 0.8333, 0.5, 0.302], ["H", 0.0, 0.8333, 0.302], ["H", 1.0, 0.3333, 0.302], ["Ga", 0.0023, 0.4933, 0.9986], ["Ga", 0.1641, 0.8272, 0.999], ["Ga", 0.0058, 0.0099, 0.9965], ["Ga", 0.1856, 0.3393, 0.9983], ["Ga", 0.3419, 0.6746, 0.0017], ["Ga", 0.339, 0.1609, 0.0053], ["Ga", 0.517, 0.4972, 0.0014], ["Ga", 0.6715, 0.8375, 0.9962], ["Ga", 0.505, 0.023, 0.0011], ["Ga", 0.642, 0.3267, 0.9952], ["Ga", 0.8291, 0.6598, 0.0071], ["Ga", 0.8326, 0.1687, 0.9987], ["N", 0.1659, 0.6633, 0.0121], ["N", 0.3249, 0.9881, 0.0135], ["N", 0.172, 0.1663, 0.012], ["N", 0.3496, 0.509, 0.0117], ["N", 0.5086, 0.8488, 0.0105], ["N", 0.4955, 0.3281, 0.0153], ["N", 0.6694, 0.6726, 0.0134], ["N", 0.8372, 0.0017, 0.0106], ["N", 0.6751, 0.1793, 0.0129], ["N", 0.8312, 0.4914, 0.0101], ["N", 0.9993, 0.8333, 0.0105], ["N", 0.0106, 0.3325, 0.0107], ["Ga", 0.166, 0.6658, 0.0487], ["Ga", 0.3324, 0.9973, 0.0501], ["Ga", 0.1659, 0.1668, 0.0488], ["Ga", 0.3351, 0.5006, 0.0485], ["Ga", 0.5029, 0.8367, 0.048], ["Ga", 0.501, 0.3334, 0.0507], ["Ga", 0.6651, 0.6683, 0.0498], ["Ga", 0.8335, 0.0001, 0.0475], ["Ga", 0.6688, 0.169, 0.0487], ["Ga", 0.8326, 0.4949, 0.0485], ["Ga", 0.0022, 0.8363, 0.0486], ["Ga", 0.0012, 0.3324, 0.0478], ["N", 0.0, 0.5, 0.0611], ["N", 0.1667, 0.8333, 0.0611], ["N", 0.0, 0.0, 0.0611], ["N", 0.1667, 0.3333, 0.0611], ["N", 0.3333, 0.6667, 0.0611], ["N", 0.3333, 0.1667, 0.0611], ["N", 0.5, 0.5, 0.0611], ["N", 0.6667, 0.8333, 0.0611], ["N", 0.5, 0.0, 0.0611], ["N", 0.6667, 0.3333, 0.0611], ["N", 0.8333, 0.6667, 0.0611], ["N", 0.8333, 0.1667, 0.0611], ["Ga", 0.0, 0.5, 0.098], ["Ga", 0.1667, 0.8333, 0.098], ["Ga", 0.0, 0.0, 0.098], ["Ga", 0.1667, 0.3333, 0.098], ["Ga", 0.3333, 0.6667, 0.098], ["Ga", 0.3333, 0.1667, 0.098], ["Ga", 0.5, 0.5, 0.098], ["Ga", 0.6667, 0.8333, 0.098], ["Ga", 0.5, 0.0, 0.098], ["Ga", 0.6667, 0.3333, 0.098], ["Ga", 0.8333, 0.6667, 0.098], ["Ga", 0.8333, 0.1667, 0.098], ["N", 0.1667, 0.6667, 0.1101], ["N", 0.3333, 1.0, 0.1101], ["N", 0.1667, 0.1667, 0.1101], ["N", 0.3333, 0.5, 0.1101], ["N", 0.5, 0.8333, 0.1101], ["N", 0.5, 0.3333, 0.1101], ["N", 0.6667, 0.6667, 0.1101], ["N", 0.8333, 1.0, 0.1101], ["N", 0.6667, 0.1667, 0.1101], ["N", 0.8333, 0.5, 0.1101], ["N", 0.0, 0.8333, 0.1101], ["N", 1.0, 0.3333, 0.1101], ["Ga", 0.1667, 0.6667, 0.147], ["Ga", 0.3333, 1.0, 0.147], ["Ga", 0.1667, 0.1667, 0.147], ["Ga", 0.3333, 0.5, 0.147], ["Ga", 0.5, 0.8333, 0.147], ["Ga", 0.5, 0.3333, 0.147], ["Ga", 0.6667, 0.6667, 0.147], ["Ga", 0.8333, 1.0, 0.147], ["Ga", 0.6667, 0.1667, 0.147], ["Ga", 0.8333, 0.5, 0.147], ["Ga", 0.0, 0.8333, 0.147], ["Ga", 1.0, 0.3333, 0.147], ["N", 0.0, 0.5, 0.159], ["N", 0.1667, 0.8333, 0.159], ["N", 0.0, 0.0, 0.159], ["N", 0.1667, 0.3333, 0.159], ["N", 0.3333, 0.6667, 0.159], ["N", 0.3333, 0.1667, 0.159], ["N", 0.5, 0.5, 0.159], ["N", 0.6667, 0.8333, 0.159], ["N", 0.5, 0.0, 0.159], ["N", 0.6667, 0.3333, 0.159], ["N", 0.8333, 0.6667, 0.159], ["N", 0.8333, 0.1667, 0.159], ["Ga", 0.0, 0.5, 0.196], ["Ga", 0.1667, 0.8333, 0.196], ["Ga", 0.0, 0.0, 0.196], ["Ga", 0.1667, 0.3333, 0.196], ["Ga", 0.3333, 0.6667, 0.196], ["Ga", 0.3333, 0.1667, 0.196], ["Ga", 0.5, 0.5, 0.196], ["Ga", 0.6667, 0.8333, 0.196], ["Ga", 0.5, 0.0, 0.196], ["Ga", 0.6667, 0.3333, 0.196], ["Ga", 0.8333, 0.6667, 0.196], ["Ga", 0.8333, 0.1667, 0.196], ["N", 0.1667, 0.6667, 0.208], ["N", 0.3333, 1.0, 0.208], ["N", 0.1667, 0.1667, 0.208], ["N", 0.3333, 0.5, 0.208], ["N", 0.5, 0.8333, 0.208], ["N", 0.5, 0.3333, 0.208], ["N", 0.6667, 0.6667, 0.208], ["N", 0.8333, 1.0, 0.208], ["N", 0.6667, 0.1667, 0.208], ["N", 0.8333, 0.5, 0.208], ["N", 0.0, 0.8333, 0.208], ["N", 1.0, 0.3333, 0.208], ["H", 0.3333, 1.0, 0.2273], ["H", 0.1667, 0.1667, 0.2273], ["H", 0.3333, 0.5, 0.2273], ["H", 0.5, 0.8333, 0.2273], ["H", 0.6667, 0.6667, 0.2273], ["H", 0.6667, 0.1667, 0.2273], ["H", 0.8333, 0.5, 0.2273], ["H", 0.0, 0.8333, 0.2273], ["H", 1.0, 0.3333, 0.2273], ["Ba", 0.5532, 0.8879, 0.7541], ["Ba", 0.2947, 0.5848, 0.6476], ["O", 0.8959, 0.1938, 0.8231], ["O", 0.9175, 0.3268, 0.6705], ["O", 0.0111, 0.0437, 0.7369], ["Ba", 0.019, 0.1844, 0.6487], ["O", 0.7858, 0.3782, 0.8564], ["O", 0.0248, 0.5031, 0.9634], ["O", 0.8075, 0.1917, 0.9055], ["Ba", 0.3169, 0.9078, 0.6359], ["O", 0.2014, 0.1699, 0.8026], ["O", 0.5806, 0.9625, 0.8017], ["O", 0.3582, 0.9359, 0.7275], ["Ba", 0.7688, 0.4102, 0.9045], ["Ba", 0.3254, 0.7211, 0.5809], ["O", 0.1538, 0.8068, 0.566], ["O", 0.6381, 0.3923, 0.6796], ["O", 0.6203, 0.4024, 0.8146], ["O", 0.1199, 0.4284, 0.7305], ["Ba", 0.4501, 0.5562, 0.9451], ["O", 0.4875, 0.1556, 0.9093], ["O", 0.8329, 0.7007, 0.676], ["O", 0.4392, 0.4937, 0.5638], ["Ba", 0.0626, 0.3107, 0.7742], ["O", 0.9376, 0.6682, 0.7327], ["O", 0.2217, 0.6558, 0.9201], ["O", 0.6593, 0.8424, 0.8556], ["O", 0.825, 0.6694, 0.5679], ["Ba", 0.7029, 0.0109, 0.5935], ["Ba", 0.6096, 0.0449, 0.9352], ["Ba", 0.2008, 0.0427, 0.758], ["Ba", 0.1503, 0.6524, 0.7543], ["O", 0.2418, 0.3473, 0.9658], ["Ba", 0.1981, 0.9338, 0.8232], ["Ba", 0.9143, 0.1923, 0.7143], ["Ba", 0.4171, 0.4157, 0.7917], ["O", 0.5497, 0.5759, 0.6521], ["O", 0.4909, 0.0097, 0.5636], ["Ba", 0.6708, 0.8493, 0.6609], ["O", 0.692, 0.7644, 0.7709], ["Ba", 0.5491, 0.2207, 0.7208], ["O", 0.6605, 0.3107, 0.5651], ["Ba", 0.8114, 0.8025, 0.725], ["Ti", 0.1804, 0.6632, 0.9518], ["O", 0.1344, 0.0126, 0.867], ["Ba", 0.7035, 0.2295, 0.7921], ["O", 0.7496, 0.5052, 0.6307], ["Ba", 0.1167, 0.2195, 0.8421], ["O", 0.6992, 0.1466, 0.7466], ["Ba", 0.888, 0.7694, 0.949], ["Ba", 0.9742, 0.5669, 0.6922], ["O", 0.9935, 0.0689, 0.5632], ["O", 0.2327, 0.7637, 0.6796], ["O", 0.0716, 0.4698, 0.5612], ["O", 0.9381, 0.4538, 0.7853], ["Ba", 0.0381, 0.5137, 0.828], ["Ba", 0.617, 0.6343, 0.598], ["Ba", 0.0946, 0.9755, 0.6855], ["Ba", 0.3191, 0.1731, 0.9421], ["O", 0.8866, 0.0037, 0.6838], ["O", 0.2375, 0.7557, 0.8491], ["Ba", 0.7834, 0.9245, 0.8076], ["Ba", 0.6947, 0.2456, 0.6512], ["O", 0.3363, 0.6834, 0.9671], ["O", 0.4102, 0.304, 0.7479], ["Ba", 0.9369, 0.5471, 0.5939], ["O", 0.6665, 0.7973, 0.9629], ["O", 0.4982, 0.0243, 0.6775], ["O", 0.3626, 0.3718, 0.9098], ["Ba", 0.0197, 0.9175, 0.5981], ["O", 0.4955, 0.1513, 0.976], ["O", 0.101, 0.8073, 0.7859], ["O", 0.1662, 0.6601, 0.6171], ["O", 0.1726, 0.0286, 0.6376], ["Ti", 0.4956, 0.1657, 0.5777], ["O", 0.6098, 0.4676, 0.9733], ["Ba", 0.4465, 0.5972, 0.8779], ["O", 0.2295, 0.2487, 0.6815], ["Ba", 0.1963, 0.3179, 0.5798], ["O", 0.494, 0.807, 0.6187], ["Ba", 0.3336, 0.4301, 0.7149], ["O", 0.3417, 0.1712, 0.5651], ["O", 0.4839, 0.7773, 0.7045], ["Ba", 0.38, 0.2771, 0.6447], ["Ti", 0.3919, 0.8719, 0.6979], ["O", 0.8409, 0.9607, 0.6215], ["O", 0.3186, 0.4624, 0.8444], ["O", 0.2634, 0.5474, 0.7882], ["Ba", 0.4025, 0.2479, 0.8752], ["Ba", 0.8596, 0.8048, 0.8706], ["O", 0.6269, 0.8175, 0.5643], ["Ba", 0.8465, 0.6299, 0.7797], ["O", 0.8746, 0.6546, 0.8339], ["Ba", 0.1841, 0.8225, 0.8901], ["O", 0.2462, 0.3757, 0.6219], ["Ti", 0.6963, 0.5509, 0.6602], ["O", 0.9223, 0.6976, 0.9078], ["O", 0.6338, 0.5168, 0.8687], ["O", 0.0335, 0.0233, 0.9625], ["Ba", 0.0117, 0.2499, 0.9375], ["O", 0.8066, 0.1689, 0.9652], ["Ba", 0.715, 0.1037, 0.8597], ["Ba", 0.4096, 0.7254, 0.8211], ["Ti", 0.7228, 0.4873, 0.8424], ["O", 0.1614, 0.8143, 0.9635], ["O", 0.5077, 0.1506, 0.6105]]}, "definitions": "The barrier for holes is the channel's valence edge less the insulator's, and that for electrons is the insulator's conduction edge less the channel's. By our own rule, the glass's valence edge passes over one filled level for every 20 anions, which in oxides usually puts it 0.2 to 0.7 eV under the highest, and with nitrogen can put it further. Its conduction edge passes over up to as many empty levels that are spread over fewer than ten atoms.", "run_times": ["r²SCAN and HSE06 on the channel's crystal (4 atoms): 11 s on 16 vCPUs (Intel Xeon).", "melt, quench and vibrations of the glass with PET-MAD, 6 runs (90 atoms): 730 to 1,107 s each on 4 vCPUs (AMD EPYC, Intel Xeon).", "r²SCAN relaxation of the glass in the DFT code, 6 runs (90 atoms): 217 to 2,051 s each on 16 vCPUs (Intel Xeon).", "levels of the glass in the DFT code, once with HSE06 and twice with dielectric-dependent PBE0, 6 runs (90 atoms): 488 to 1,690 s each on 16 vCPUs (Intel Xeon).", "melt and quench of the insulator on the channel with PET-MAD, 10 runs (274 atoms): 467 to 1,248 s each on 16 vCPUs (AMD EPYC, Intel Xeon).", "r²SCAN relaxation of the stack in the DFT code, 10 runs (364 atoms): 700 to 2,162 s each on 16 vCPUs (Intel Xeon)."]}